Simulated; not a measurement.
{"formula": "Ca4NiO6", "space_group": "R-3c", "property": "point defect", "of": {"defect": "Y on Ca's site", "site": ["Ca", "18e", 0.3714, 0, 0.25]}, "method": {"name": "r²SCAN supercell at one k-point, searched from several starting structures in PBEsol, corrected for its size, and set against HSE06's band edges", "program": "VASP 6.6.1, with our DFT code for the band edges and the permittivity, and pydefect 0.10.1 for the correction"}, "notes": ["Charges from +1 to −1 were calculated, in a supercell of 88 atoms whose images lie 11.1 Å apart. There, at one mean-value k-point, away from Γ, VASP relaxed eleven defect structures with PBEsol, and then, with r²SCAN, the best at each charge that the defect held. A relaxation stops, often at its first step in the second functional, once it is predicted to gain under 4 meV more in the first or 8 meV in the second, and that gain is counted. One that runs out of steps may have up to 50 meV left. The size correction (after Kumagai and Oba) uses a static permittivity of 15.2 to 16.2 by axis. Of two sites it is on the one that is lowest at a charge of +1, by 0.21 eV in PBEsol. Its other charges were started only there, and on another site its levels may differ.", "The remaining notes are on the crystal's structure and ground state.", "The gap in r²SCAN is typically 20 to 30% too narrow, by our tests."], "caution": "Some of these results are doubtful; see the notes after them.", "values": {"host_band_gap_eV": 3.04, "stable_charges": [1, 0], "further_charges_may_be_stable": true, "transition_levels": [{"charges": "+1/0", "above_valence_band_eV": 2.12, "below_conduction_band_eV": 0.92, "kind": "electron localised at the defect"}], "formation_energy_with_fermi_level_at_valence_band_top_eV": {"+1": -1.53, "0": 0.6}, "formation_energy_with_fermi_level_in_mid_gap_eV": -0.01, "growth_for_these_energies": {"chemical_potentials_from_elements_at_0_K_eV": {"Y": -8.58, "Ca": -5.68}, "in_equilibrium_with": ["solid CaO from the Materials Project", "solid Ca₃Ni₂O₆ (structure by analogy)", "solid YNiO₃ from the Materials Project"]}, "unpaired_electrons": {"+1": 0, "0": 1}, "capture_of_a_carrier": {"charge_before": 0, "captures": "hole", "zero_phonon_line_eV": 2.12, "relaxation_energy_eV": 0.72, "mean_phonon_energy_meV": 55, "huang_rhys_factor": 13.2, "classical_barrier_to_nonradiative_capture_eV": 0.68, "emission_peak_if_radiative_eV": 1.4, "emission_width_at_300_K_eV": 0.53}}, "structure": {"cell": {"a": 9.093, "c": 11.075}, "sites": [["Ca", "6a", 0, 0, 0.25], ["Ca", "18e", 0.3714, 0, 0.25], ["Ni", "6b", 0, 0, 0], ["O", "36f", 0.0296, 0.1846, 0.4006]], "relaxed_in": "r²SCAN", "starting_structure": "a guess, made by putting other elements into another crystal's structure, and relaxing or resizing it with learned potentials"}, "ground_state": {"method": "r²SCAN", "program": "our DFT code", "energy_above_hull_meV_per_atom": 0, "magnetic_order": "none"}, "notes_on_the_results": {"notes": ["Aligned by the mean electrostatic potential, HSE06's valence-band top lies 0.81 eV below r²SCAN's, and its conduction-band bottom 0.51 eV above r²SCAN's, whose gap is 1.72 eV with the supercell's settings. Unless it is said below, a deep level stays put while those edges move, so its depth changes by that edge's shift.", "At the level (+1/0) the electron is localised on a single Ni (one with 6 O neighbours). Its energy is taken from the orbital that it fills, in the distorted cell with that orbital empty, since r²SCAN would spread it out, and moves with the conduction-band bottom from r²SCAN to HSE06. It isn't known whether the defect can turn negative, since no starting structure put a second electron into the first one's distortion.", "At a charge of +1, it has 8 O at 2.35 to 2.50 Å, where Ca had 8 O at 2.41 to 2.57 Å. At a charge of 0 the defect has the localised electron. 52% of its orbital is on one Ni, with 28% in all on two O nearby. The Ni's 6 bonds to O, of 1.91 Å, lengthen by between 0.02 and 0.17 Å.", "By these energies the crystal can't form from O₂ at 1000 K and 1 bar (−1.10 eV for O), so the growth that needs the least of that gas is taken, whether or not it is the best.", "At a charge of 0 the defect can capture a hole from the valence-band top, which frees 2.12 eV. The atoms then move, by 1.3 amu^½ Å in mass-weighted distance, and give 0.72 eV to phonons, so the emission peaks at 1.40 eV. Of that relaxation, 0.24 eV is the correction for the cell's size, mostly for the ions' polarisation beyond it. The motion and its forces are only those within the cell. By the forces that set off that motion, the phonons' mean energy is 55 meV, and so the Huang–Rhys factor is 13. That makes the band 0.47 eV wide at half its height in the cold, and 0.53 eV at 300 K. The two states' parabolas cross 0.68 eV up, which is the classical barrier to capture without light. Any error in HSE06's gap passes into these energies. Stiff modes rule the phonons' mean energy, so the Huang–Rhys factor is a lower bound. The hole is taken from its band's edge, though by this method it first traps itself in this crystal, by perhaps 0.27 eV, which would lower the zero-phonon line by as much. In our tests in GaN, this method's emission peaks were 0.15 to 0.9 eV too low.", "At a charge of −1 the extra electrons spread widely from each of the search's usual starting structures that settled in PBEsol, whose conduction band lies too low. So four distorted starting structures were relaxed again at a k-point where that band lies 0.12 eV higher. None gave a settled structure with those electrons localised in the gap. A DX centre isn't ruled out.", "By this method an electron also traps itself in the perfect crystal, by 0.56 eV, so no more than the rest of its depth binds it to the defect.", "With the Fermi level less than 1.53 eV above the valence-band top its energy is below zero, so it would form until it had pushed the Fermi level back.", "Only the nearest neighbours are listed, so longer bonds may be left out. The host's Ni may turn high-spin beside a defect, which wasn't sought, so lower states may have been missed. Where Y has a partly filled d shell, its levels are less sure, since r²SCAN misplaces such a shell. In such a compound of Ni, HSE06's gap may be too wide as well as too narrow, and the levels' depths err with it. The edges' error also passes into the formation energies of charged states, and of those with a shallow or localised carrier."], "on_the_method": {"known_error": "Twenty donors' levels were 0.15 eV from measured ones on average, but the seven deeper than 0.1 eV were 0.4 off and the worst 1.4; formation energies were 0.5 eV off for Schottky and Frenkel pairs, nearly all in halides, and a like calculation of neutral oxygen vacancies was 0.8 eV off."}}, "run_times": {"this_property": ["Our DFT code, r²SCAN single point (22 atoms, 32 k-points): 10 s on 4 vCPUs (Intel Xeon).", "Our DFT code, HSE06 single point (22 atoms, 32 k-points): 48 s on 16 vCPUs (Intel Xeon).", "Our DFT code, r²SCAN single point with band energies (22 atoms, 108 k-points, bands at 4 k-points): 24 s on 4 vCPUs (Intel Xeon).", "Our DFT code, r²SCAN DFPT Γ-point phonons, permittivity and Born charges with their ground state (22 atoms, 54 k-points, further k-points of its own for the field's response): 97 s on 16 vCPUs (Intel Xeon).", "pydefect, finite-size charge corrections, 14 runs: 2 to 4 s each on 4 vCPUs, summing to 36 s.", "Its runs, timed or not, include those on the perfect crystal, and any on an element, but not those behind its hull of competing phases."]}}